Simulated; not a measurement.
{"material": "amorphous SiO₂/largely crystalline HfO₂ with an oxide layer of 75% Pr and 25% P", "family": "dipole layers between amorphous silica and largely crystalline hafnia", "design": {"dopant": "Pr", "codopant": "P", "share": 25}, "added_cations_1e14_per_cm2": {"P": 1.81, "Pr": 5.44}, "method": "Learned potentials made this structure. NEP89 quenched the two films, and PET-MAD relaxed them, and then, with every mass set to 25 u, melted the middle of the stack at 5000 K, held it at 3200 K for 4.5 ps, cooled it to 1400 K in 9 ps and then to 100 K, and relaxed it. r²SCAN in our DFT code at 500 eV (PAW, Γ point, dipole correction) then relaxed it for up to 12 steps, towards 0.12 eV/Å. Atoms tagged 0 stayed where the potentials put them, and those tagged 2 moved as one body. The undoped stacks' and crystalline oxides' values were calculated beforehand in our DFT code, with the same PAW files. A threshold shift is the vacuum step of a blank, which is the same stack with a layer of HfO₂, less this stack's. The learned potential is poor for open 4f shells, so it melted La in place of Pr, and only the DFT relaxation tells the two apart. There Pr is trivalent, with its 4f electrons held in the core, so their levels are left out of the gap. In trials with P alone, no chain of bonds joined the silica to the hafnia in 3 of 16 cells. The shift of such a cell is that of two separate faces with the oxide between them, and not of a bonded gate stack.", "check_against_measurements": "This method missed its check: for six elements, differences between mean shifts were 0.32 V off, where 0.25 was allowed and predicting no change gives 0.44. That supports a large change's direction, and not its size. The other quantities are unchecked. No measured shift was compared for P. No measured shift was compared for Pr.", "limits": "There is no silicon channel, gate metal or fixed charge, and the layer was put at the interface by hand. The potentials have no explicit long-range electrostatics. PET-MAD's energies favour large dipoles more than r²SCAN's do, so it probably exaggerates differences between layers. The slab's free faces can set its gap. The melt's height is fixed by an assumed volume for each oxide, which the added thickness mostly repeats.", "note": "This is one small glass. Its step scatters from glass to glass by 0.6 to 1.2 V, depending on the layer, so only the mean of many is a prediction. A state's shares are as our DFT code divides it among the atoms, and another division would give other shares.", "caution": "Some of these results are doubtful; see the notes after them.", "zero_of_the_shifts": "The blank only adds HfO₂ to HfO₂, which should shift nothing, yet its vacuum step lies 0.26 ± 0.05 V from that of the stack with no layer, for an unknown cause. So the zero of these shifts is unsure by about that much, and those from the blank were mostly more negative than the measured ones.", "threshold_shift_of_all_cells_V": {"mean": -0.484, "standard_error": 0.085, "cells": 127, "mean_from_the_stack_with_no_layer": -0.223}, "r2SCAN": {"vacuum_step_hafnia_less_silica_eV": -2.636, "slab_gap_eV": 3.662, "highest_filled_state_shares": {"O": 0.95, "Si": 0.03, "Hf": 0.0, "Pr": 0.02, "P": 0.0}, "lowest_empty_state_shares": {"O": 0.42, "Si": 0.0, "Hf": 0.57, "Pr": 0.0, "P": 0.0}, "threshold_shift_V": 0.811, "largest_force_left_eV_per_angstrom": 0.382, "dopants": {"P": {"effective_coordination_number": 3.91, "oxygen_bond_angstrom": 1.546, "share_of_its_oxygens_on_Si": 0.12, "share_of_its_oxygens_on_Hf": 0.5}, "Pr": {"effective_coordination_number": 5.51, "oxygen_bond_angstrom": 2.407, "share_of_its_oxygens_on_Si": 0.43, "share_of_its_oxygens_on_Hf": 0.53}}, "Si_O_Si_bridges": 42, "oxygens_on_one_Si": 12, "O_O_bonds": 0}, "structure_from_the_learned_potentials": {"cell_angstrom": [10.5, 10.5, 30.0], "elements": "O Si O O O O O O Si Si O O O Si O O O Si O O Si O O O Si Si O Si Si Si Si O O O O O O Si Si O Si O Si O O O O O Si Si O O O Si O O O Si O O Si O Si O O Si Si O O O O O Hf O O O Hf O O O O O O O O O Hf O Hf O O O O O O O Hf O O O O O Hf O Hf O O O Hf O Hf Hf Hf O O O Hf O Hf Hf O O O Hf Hf O Hf O Hf O O Hf O O O Hf O Hf Hf Hf O Hf O O O Pr O Pr O O O P O Pr O O O O Pr O O O Pr P O Pr", "tags": "1100001100011111010100011011000110001000100101011100010010010101011010002121112222112222121221221112211112122222121211112112212221221111121221111111111111111111111111", "positions_angstrom": [[2.284, 9.232, 17.337], [0.682, 1.283, 9.476], [7.84, 9.416, 5.854], [8.157, 5.403, 7.643], [1.144, 0.239, 6.101], [3.814, 4.537, 5.841], [6.766, 8.803, 10.779], [6.98, 0.847, 9.785], [5.002, 1.686, 6.376], [2.759, 5.348, 6.804], [5.724, 2.92, 5.63], [5.163, 1.679, 12.515], [4.734, 10.321, 10.41], [4.596, 0.23, 11.978], [3.236, 5.893, 17.76], [5.328, 7.14, 12.323], [7.448, 3.324, 9.152], [4.254, 6.298, 16.524], [1.737, 1.59, 8.223], [3.109, 0.087, 12.556], [8.158, 5.497, 6.016], [0.932, 2.723, 5.903], [3.029, 6.828, 6.222], [9.189, 4.944, 10.052], [10.198, 8.21, 11.873], [9.995, 9.21, 8.906], [9.915, 8.39, 10.294], [9.653, 0.009, 13.651], [6.322, 9.556, 6.42], [4.019, 7.942, 6.838], [8.679, 4.283, 8.694], [5.143, 5.694, 10.225], [5.505, 7.301, 16.707], [1.177, 5.092, 6.703], [6.14, 9.698, 8.038], [0.122, 8.522, 5.858], [9.267, 9.391, 12.538], [4.744, 5.787, 8.7], [5.435, 4.437, 6.085], [9.903, 0.354, 8.956], [4.554, 5.833, 11.749], [5.652, 0.36, 5.76], [0.051, 3.935, 6.481], [2.994, 6.01, 11.997], [9.838, 3.474, 7.875], [5.283, 2.86, 10.326], [8.956, 8.503, 7.894], [1.509, 0.314, 10.526], [1.592, 10.366, 12.063], [6.291, 2.227, 9.229], [4.578, 7.365, 8.275], [5.369, 8.294, 6.006], [9.338, 4.465, 5.527], [6.369, 8.378, 12.39], [8.583, 6.984, 5.616], [2.973, 9.179, 6.748], [0.122, 2.478, 10.381], [1.333, 9.26, 6.705], [5.412, 1.902, 7.922], [9.77, 9.822, 15.124], [9.041, 8.372, 6.272], [5.565, 9.761, 12.88], [1.845, 1.586, 6.603], [7.347, 8.066, 13.621], [5.596, 4.886, 7.647], [5.732, 3.109, 11.867], [6.189, 9.918, 9.69], [3.397, 1.702, 6.194], [10.159, 6.756, 12.556], [3.217, 5.222, 8.387], [0.969, 8.95, 8.261], [6.674, 5.241, 5.386], [6.489, 7.78, 24.187], [9.594, 0.814, 18.729], [10.445, 6.041, 24.561], [7.358, 2.205, 16.573], [1.648, 7.233, 17.219], [1.504, 7.6, 19.303], [2.387, 9.537, 24.608], [5.192, 9.529, 24.557], [2.706, 4.282, 22.784], [10.486, 4.293, 22.597], [10.219, 3.974, 15.865], [4.235, 2.467, 20.849], [2.388, 6.032, 24.602], [7.961, 0.783, 22.796], [6.487, 0.78, 24.184], [7.633, 9.534, 24.614], [9.805, 4.169, 20.281], [10.492, 0.784, 22.6], [9.034, 9.545, 20.93], [10.437, 2.544, 24.551], [2.711, 0.782, 22.793], [4.178, 8.089, 18.868], [5.242, 7.774, 22.599], [7.964, 7.787, 22.803], [2.896, 0.768, 16.969], [5.492, 3.988, 18.872], [6.335, 9.309, 19.708], [5.235, 4.279, 22.591], [2.381, 2.536, 24.603], [3.103, 7.06, 15.64], [8.218, 9.864, 19.055], [1.456, 1.184, 15.844], [5.199, 0.763, 20.413], [10.494, 7.798, 22.608], [8.616, 5.71, 16.813], [7.958, 4.288, 22.791], [3.826, 6.031, 23.074], [7.628, 2.534, 24.602], [9.076, 6.037, 23.087], [1.238, 4.286, 24.181], [2.592, 9.418, 19.387], [5.241, 0.776, 22.596], [4.641, 10.404, 16.138], [5.19, 6.025, 24.553], [5.221, 7.735, 20.513], [1.02, 3.117, 20.014], [10.331, 7.96, 20.395], [5.384, 9.178, 17.54], [5.186, 2.532, 24.55], [7.315, 9.568, 17.167], [6.724, 6.494, 20.436], [1.244, 7.787, 24.191], [1.238, 0.786, 24.185], [4.18, 5.898, 20.864], [3.827, 9.533, 23.079], [7.633, 6.03, 24.612], [9.071, 2.537, 23.077], [7.761, 4.028, 20.061], [10.443, 9.545, 24.572], [3.822, 2.533, 23.073], [1.904, 0.871, 18.874], [6.864, 1.353, 19.431], [4.012, 9.567, 20.997], [7.174, 2.992, 18.364], [0.447, 5.427, 17.907], [6.484, 4.281, 24.179], [0.33, 1.104, 20.306], [9.08, 9.537, 23.091], [2.712, 7.785, 22.796], [6.012, 4.727, 20.69], [9.341, 2.377, 21.033], [9.625, 6.085, 20.891], [1.247, 8.762, 12.227], [1.724, 6.382, 13.792], [7.29, 3.172, 12.2], [8.568, 7.837, 15.601], [1.082, 9.7, 20.681], [0.551, 0.67, 13.037], [0.38, 7.171, 15.738], [3.708, 3.641, 15.665], [8.639, 1.24, 13.957], [9.852, 1.571, 16.299], [5.006, 4.425, 12.462], [9.278, 3.673, 18.153], [2.547, 4.254, 14.938], [4.315, 0.239, 18.672], [3.005, 4.034, 19.226], [4.5, 2.555, 14.977], [4.75, 4.818, 15.975], [9.36, 8.302, 18.665], [9.428, 3.685, 11.781], [9.785, 4.782, 17.078], [3.3, 2.968, 17.056], [6.306, 1.108, 14.772]]}, "structure_after_r2SCAN": {"cell_angstrom": [10.5, 10.5, 30.0], "elements": "O Si O O O O O O Si Si O O O Si O O O Si O O Si O O O Si Si O Si Si Si Si O O O O O O Si Si O Si O Si O O O O O Si Si O O O Si O O O Si O O Si O Si O O Si Si O O O O O Hf O O O Hf O O O O O O O O O Hf O Hf O O O O O O O Hf O O O O O Hf O Hf O O O Hf O Hf Hf Hf O O O Hf O Hf Hf O O O Hf Hf O Hf O Hf O O Hf O O O Hf O Hf Hf Hf O Hf O O O Pr O Pr O O O P O Pr O O O O Pr O O O Pr P O Pr", "tags": "1100001100011111010100011011000110001000100101011100010010010101011010002121112222112222121221221112211112122222121211112112212221221111121221111111111111111111111111", "positions_angstrom": [[2.614, 9.959, 16.633], [0.712, 1.247, 9.471], [7.84, 9.416, 5.854], [8.157, 5.403, 7.643], [1.144, 0.239, 6.101], [3.814, 4.537, 5.841], [6.841, 8.789, 10.659], [6.982, 0.882, 9.8], [5.002, 1.686, 6.376], [2.759, 5.348, 6.804], [5.724, 2.92, 5.63], [4.856, 1.754, 12.436], [4.772, 10.316, 10.356], [4.669, 0.198, 11.931], [3.519, 6.575, 17.166], [5.335, 7.262, 12.271], [7.448, 3.324, 9.152], [4.514, 6.884, 15.886], [1.737, 1.59, 8.223], [3.261, -0.313, 12.488], [8.158, 5.497, 6.016], [0.932, 2.723, 5.903], [3.029, 6.828, 6.222], [9.175, 4.941, 10.052], [10.107, 8.315, 11.875], [9.995, 9.21, 8.906], [9.796, 8.466, 10.315], [9.955, 0.336, 13.504], [6.322, 9.556, 6.42], [4.019, 7.942, 6.838], [8.679, 4.283, 8.694], [5.264, 5.734, 10.189], [5.768, 7.878, 16.103], [1.177, 5.092, 6.703], [6.14, 9.698, 8.038], [0.122, 8.522, 5.858], [9.371, 9.603, 12.619], [4.744, 5.787, 8.7], [5.435, 4.437, 6.085], [9.903, 0.354, 8.956], [4.56, 5.978, 11.642], [5.652, 0.36, 5.76], [0.051, 3.935, 6.481], [3.004, 6.229, 11.686], [9.838, 3.474, 7.875], [5.237, 2.92, 10.252], [8.956, 8.503, 7.894], [1.642, 0.245, 10.406], [1.767, 10.236, 11.912], [6.28, 2.242, 9.216], [4.578, 7.365, 8.275], [5.369, 8.294, 6.006], [9.338, 4.465, 5.527], [6.468, 8.426, 12.266], [8.583, 6.984, 5.616], [2.973, 9.179, 6.748], [0.153, 2.399, 10.428], [1.333, 9.26, 6.705], [5.412, 1.902, 7.922], [9.914, 10.409, 15.06], [9.041, 8.372, 6.272], [5.87, 9.932, 12.743], [1.845, 1.586, 6.603], [7.505, 8.055, 13.404], [5.596, 4.886, 7.647], [5.51, 3.162, 11.816], [6.223, 9.935, 9.65], [3.397, 1.702, 6.194], [10.012, 6.891, 12.588], [3.217, 5.222, 8.387], [0.969, 8.95, 8.261], [6.674, 5.241, 5.386], [6.805, 8.544, 23.486], [9.864, 1.448, 18.078], [10.761, 6.805, 23.859], [7.715, 2.863, 15.95], [2.023, 8.01, 16.607], [1.748, 8.372, 18.629], [2.703, 10.302, 23.906], [5.508, 10.293, 23.855], [3.022, 5.046, 22.082], [10.802, 5.057, 21.896], [10.663, 4.736, 15.333], [4.494, 3.195, 20.182], [2.704, 6.796, 23.9], [8.278, 1.547, 22.095], [6.804, 1.544, 23.482], [7.95, 10.298, 23.912], [10.194, 4.941, 19.587], [10.809, 1.548, 21.899], [9.292, 10.287, 20.244], [10.754, 3.309, 23.85], [3.028, 1.546, 22.091], [4.382, 8.808, 18.216], [5.559, 8.538, 21.897], [8.28, 8.551, 22.101], [3.301, 1.531, 16.209], [5.815, 4.729, 18.268], [6.575, 10.086, 19.11], [5.551, 5.043, 21.889], [2.698, 3.3, 23.901], [3.35, 7.582, 14.975], [8.434, 10.567, 18.378], [1.814, 1.923, 15.166], [5.479, 1.509, 19.692], [10.81, 8.562, 21.906], [8.82, 6.13, 16.432], [8.274, 5.052, 22.089], [4.142, 6.795, 22.372], [7.945, 3.298, 23.901], [9.392, 6.801, 22.385], [1.554, 5.05, 23.479], [2.831, 10.219, 18.7], [5.557, 1.54, 21.894], [4.897, 10.895, 15.403], [5.507, 6.789, 23.851], [5.466, 8.498, 19.83], [1.38, 3.807, 19.462], [10.57, 8.703, 19.697], [5.576, 9.792, 16.842], [5.503, 3.296, 23.848], [7.487, 10.223, 16.515], [7.006, 7.317, 19.659], [1.56, 8.551, 23.489], [1.555, 1.55, 23.484], [4.491, 6.643, 20.202], [4.144, 10.297, 22.378], [7.95, 6.794, 23.91], [9.388, 3.302, 22.376], [8.15, 4.89, 19.3], [10.76, 10.309, 23.87], [4.138, 3.297, 22.371], [2.13, 1.577, 18.153], [7.153, 2.127, 18.765], [4.257, 10.339, 20.302], [7.504, 3.75, 17.682], [0.626, 5.986, 17.617], [6.8, 5.045, 23.477], [0.605, 1.84, 19.626], [9.396, 10.301, 22.39], [3.028, 8.549, 22.094], [6.416, 5.526, 19.996], [9.623, 3.149, 20.326], [9.921, 6.842, 20.248], [1.22, 8.702, 12.104], [1.693, 6.572, 13.469], [7.037, 3.06, 12.345], [8.756, 8.289, 15.31], [1.333, 10.442, 20.014], [0.903, 0.693, 12.887], [0.576, 7.709, 15.385], [3.966, 4.196, 15.279], [9.111, 1.732, 13.531], [10.233, 2.231, 15.853], [4.884, 4.533, 12.378], [9.68, 4.077, 17.515], [2.856, 4.68, 14.412], [4.596, 0.974, 17.956], [3.329, 4.843, 18.768], [4.703, 2.906, 14.898], [5.024, 5.369, 15.428], [9.501, 8.947, 18.009], [9.31, 3.572, 11.736], [10.111, 5.347, 16.609], [3.437, 3.736, 16.7], [6.705, 1.596, 14.278]]}, "notes_on_the_results": {"known_limit": "Where our DFT code holds a lanthanide's 4f shell in the core, it uses pslibrary's PAW files with an added f projector. That projector was set by agreement with VASP, so a repeat in VASP isn't wholly independent. "}, "run_times": ["melt and quench of 2 cells with the learned potential PET-MAD, 64 runs (166 atoms): 2,110 to 5,185 s each on 4 vCPUs (AMD EPYC, Intel Xeon).", "r²SCAN relaxation in our DFT code, 127 runs (166 atoms): 153 to 1,042 s each on 16 vCPUs (AMD EPYC, Intel Xeon).", "HSE06 single point in our DFT code, 4 runs (166 atoms): 473 to 722 s each on 16 vCPUs (AMD EPYC)."]}